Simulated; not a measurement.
{"material": "amorphous Hf₉₄Zr₆ oxynitride with 45% N", "family": "amorphous high-κ oxides", "design": {"base": "Hf", "second": "Zr", "second_percent": 6, "third": null, "third_percent": 0, "fourth": null, "fourth_percent": 0, "nitrogen": 45}, "nominal_atomic_percent": {"Hf": 35.71, "N": 27.91, "O": 34.11, "Zr": 2.28}, "method": "One cell of this glass, which learned potentials quenched from the melt and DFT then relaxed. One cell's values scatter about the glass's. Springs kept the hot anions from pairing. So fast a quench leaves more disorder than a real glass has, and the composition may really crystallise or unmix. VASP then calculated the cells in r²SCAN+rVV10 at one k-point, without spin. A cell counts as relaxed if no force is over 0.15 eV/Å. A learned potential proposes how the ions follow a strain or a field, and directions in which it slides are pinned. That can leave one cell's modulus a fifth too high. The moduli are Voigt's averages, an upper bound. Neighbours are counted within 1.32 times the cation's usual distance to its three nearest anions, and their means are over the cations. The mean bond length averages each kind of bond's median. The formation energy is from the elements' crystals and molecules, whose runs had their own cutoff and k-meshes, with no correction. The electrons' responses are plain r²SCAN's. The spectrum is of independent electrons on a finer mesh, with the empty bands raised by HSE06's shift. Tauc's line is fitted where α is 30,000 to 200,000 per cm, and no gap is given where it ends well below the cells' lowest transitions. The index is at 633 nm, from ε∞ in a finite field, with that spectrum's dispersion.", "check_against_measurements": {"summary": "Against measurements on dense films and bulk glasses of oxides and oxynitrides, this method's mean error, and its root-mean-square error in a change, were: density 1% low and 5% (45 cases); Young's modulus 18% low and 21% (29 cases); index 1% high and 3% (34 cases); dielectric constant κ 3% low and 37% (76 cases); Tauc gap 13% low and 23% (31 cases, and 1 with no value). Over amorphous materials of all sorts, they were 1% high and 2% for 50 bond lengths, and 1% high and 13% for 53 coordination numbers. No formation energy or thermal conductivity was compared.", "properties": {"density": {"bar": "met", "least_change_taken_as_resolved": "12%"}, "Young's modulus": {"bar": "missed, with an error in a change of 21% (23% among films), against a bar of 11% and 64% for predicting no change", "least_change_taken_as_resolved": "26%"}, "refractive index": {"bar": "missed, with an error in a change of 4.1% among films, against a bar of 3.5% and 19% for predicting no change", "least_change_taken_as_resolved": "7%"}, "dielectric constant κ": {"bar": "missed, with an error in a change of 37% (45% among films), against a bar of 15% and 90% for predicting no change", "least_change_taken_as_resolved": "57%"}, "Tauc gap": {"bar": "missed, with an error in a change of 23%, against a bar of 9% and 39% for predicting no change", "least_change_taken_as_resolved": "26%"}, "mean bond length": {"bar": "missed, with an error in a change of 2.7% among films, against a bar of 2% and 22% for predicting no change", "least_change_taken_as_resolved": "4%"}, "mean coordination number": {"bar": "missed, with an error in a change of 13% (15% among films), against a bar of 10% and 69% for predicting no change", "least_change_taken_as_resolved": "17%"}}}, "atoms_in_the_cell": {"Hf": 36, "N": 28, "O": 34, "Zr": 2}, "density_g_per_cm3": 9.642, "youngs_modulus_gpa": 142.905, "mean_coordination": 5.842, "mean_bond_length_angstrom": 2.129, "formation_energy_ev_per_atom": -2.775, "static_dielectric_constant": 25.238, "refractive_index": 2.434, "tauc_gap_ev": 3.27, "bulk_modulus_gpa": 126.44, "shear_modulus_gpa": 54.476, "electronic_dielectric_constant": 5.574, "hse06_gap_between_levels_at_gamma_ev": 3.472, "failures": [], "structure_from_the_learned_potential": {"cubic_cell_side_angstrom": 10.929, "positions_angstrom": {"Hf": [[7.99, 8.057, 8.405], [2.259, 4.668, 9.808], [4.87, 2.585, 9.99], [5.686, 9.051, 10.686], [7.749, 3.456, 0.74], [1.329, 4.773, 6.842], [10.335, 2.587, 9.855], [4.773, 0.564, 1.711], [6.855, 6.685, 5.777], [9.795, 5.611, 5.001], [4.551, 3.751, 6.542], [1.238, 7.912, 4.562], [3.264, 8.181, 7.633], [6.077, 5.969, 1.974], [0.084, 9.59, 0.985], [0.436, 5.361, 1.511], [8.68, 10.791, 10.2], [8.563, 6.492, 0.203], [0.13, 0.031, 4.315], [10.335, 2.197, 6.534], [3.856, 6.167, 4.423], [2.91, 10.694, 10.101], [10.871, 10.049, 7.995], [7.758, 4.212, 7.794], [9.266, 7.952, 2.892], [3.446, 10.699, 5.052], [2.485, 1.764, 7.583], [5.435, 3.125, 3.03], [6.068, 8.807, 2.87], [5.527, 10.473, 7.805], [1.85, 2.097, 1.358], [7.429, 1.684, 5.084], [2.956, 7.731, 1.212], [8.069, 0.517, 2.224], [0.439, 7.415, 9.814], [8.326, 9.465, 5.687]], "N": [[6.872, 8.535, 6.702], [8.875, 1.639, 0.506], [10.157, 9.396, 9.813], [1.866, 6.219, 0.231], [2.963, 3.715, 7.962], [5.962, 2.297, 0.869], [0.984, 3.474, 0.003], [0.042, 3.811, 5.363], [1.648, 9.779, 5.205], [7.153, 6.161, 7.937], [2.493, 7.225, 3.121], [10.91, 9.261, 3.144], [4.292, 1.103, 8.556], [9.081, 1.073, 3.991], [10.407, 7.405, 0.915], [2.855, 4.442, 5.309], [4.203, 9.661, 6.495], [6.417, 10.28, 1.254], [4.965, 7.499, 1.101], [7.621, 7.336, 1.882], [0.395, 3.078, 8.032], [5.715, 7.086, 3.963], [4.277, 9.339, 9.198], [6.809, 5.177, 0.142], [7.097, 10.014, 9.209], [5.874, 3.748, 8.327], [8.716, 7.444, 4.855], [3.451, 1.484, 0.212]], "O": [[0.369, 6.482, 5.941], [1.361, 8.527, 8.218], [3.648, 2.07, 2.853], [5.882, 3.087, 5.04], [1.224, 1.219, 3.154], [9.473, 6.773, 9.317], [1.182, 1.441, 5.808], [6.911, 7.534, 10.095], [5.114, 5.591, 6.071], [8.351, 2.536, 6.69], [10.554, 6.228, 3.261], [1.381, 3.864, 2.612], [7.798, 9.581, 3.6], [0.961, 0.473, 0.509], [3.612, 1.757, 5.833], [4.157, 4.402, 10.436], [1.715, 8.877, 10.865], [1.109, 5.838, 8.583], [6.912, 0.164, 6.157], [8.077, 4.942, 5.803], [6.384, 1.237, 3.288], [9.048, 9.957, 1.224], [9.492, 4.772, 0.955], [8.728, 3.699, 9.508], [1.562, 0.274, 8.608], [2.829, 7.24, 5.85], [4.573, 10.143, 3.444], [3.953, 6.598, 8.652], [3.768, 9.862, 0.904], [9.532, 8.713, 7.197], [9.791, 0.896, 8.77], [4.501, 4.879, 2.851], [7.187, 4.113, 2.618], [10.012, 0.021, 6.232]], "Zr": [[1.809, 2.963, 4.383], [5.643, 5.768, 9.377]]}}, "structure_relaxed_by_dft": {"cubic_cell_side_angstrom": 10.912, "positions_angstrom": {"Hf": [[8.002, 8.042, 8.399], [2.324, 4.761, 9.789], [4.848, 2.578, 10.031], [5.689, 9.017, 10.675], [7.777, 3.45, 0.76], [1.348, 4.782, 6.815], [10.405, 2.523, 9.852], [4.718, 0.55, 1.748], [6.863, 6.646, 5.778], [9.785, 5.584, 4.949], [4.591, 3.74, 6.551], [1.2, 7.859, 4.522], [3.244, 8.112, 7.613], [6.056, 5.933, 1.965], [0.069, 9.647, 0.952], [0.441, 5.402, 1.488], [8.645, 10.776, 10.174], [8.55, 6.479, 0.194], [0.136, 0.043, 4.279], [10.348, 2.168, 6.518], [3.856, 6.135, 4.422], [2.953, 10.661, 10.003], [10.848, 10.039, 7.971], [7.805, 4.185, 7.831], [9.239, 7.986, 2.844], [3.425, 10.677, 5.058], [2.523, 1.756, 7.571], [5.419, 3.104, 3.033], [6.037, 8.762, 2.889], [5.523, 10.431, 7.766], [1.783, 2.14, 1.299], [7.414, 1.694, 5.092], [2.949, 7.786, 1.22], [8.013, 0.502, 2.227], [0.434, 7.425, 9.779], [8.318, 9.447, 5.668]], "N": [[6.872, 8.516, 6.692], [8.787, 1.609, 0.517], [10.1, 9.356, 9.775], [1.862, 6.296, 0.221], [3.003, 3.693, 7.984], [5.907, 2.308, 0.929], [0.997, 3.575, 10.895], [0.056, 3.803, 5.347], [1.63, 9.74, 5.17], [7.171, 6.13, 7.934], [2.533, 7.238, 3.127], [0.016, 9.277, 3.072], [4.27, 1.037, 8.62], [9.052, 1.072, 3.984], [10.369, 7.406, 0.901], [2.873, 4.378, 5.324], [4.186, 9.589, 6.472], [6.368, 10.263, 1.273], [4.948, 7.487, 1.105], [7.593, 7.324, 1.865], [0.428, 3.051, 8.012], [5.714, 7.034, 3.96], [4.288, 9.261, 9.164], [6.813, 5.152, 0.136], [7.076, 9.971, 9.185], [5.907, 3.699, 8.348], [8.714, 7.444, 4.825], [3.397, 1.461, 0.231]], "O": [[0.323, 6.446, 5.945], [1.372, 8.548, 8.212], [3.615, 2.053, 2.916], [5.894, 3.118, 5.039], [1.15, 1.259, 3.084], [9.48, 6.744, 9.292], [1.261, 1.443, 5.756], [6.908, 7.502, 10.077], [5.088, 5.614, 6.106], [8.375, 2.544, 6.674], [10.615, 6.304, 3.269], [1.377, 3.906, 2.575], [7.777, 9.559, 3.585], [0.687, 0.675, 0.398], [3.755, 1.679, 5.92], [4.192, 4.417, 10.471], [1.684, 8.953, 10.843], [1.139, 5.87, 8.542], [6.905, 0.168, 6.18], [8.09, 4.934, 5.812], [6.343, 1.215, 3.327], [9.006, 9.929, 1.221], [9.465, 4.777, 1.023], [8.782, 3.664, 9.542], [1.55, 0.295, 8.593], [2.755, 7.148, 5.857], [4.526, 10.1, 3.439], [3.894, 6.524, 8.697], [3.759, 9.848, 0.865], [9.517, 8.706, 7.173], [9.759, 0.871, 8.732], [4.473, 4.86, 2.854], [7.16, 4.119, 2.62], [10.036, 0.017, 6.2]], "Zr": [[1.801, 2.982, 4.309], [5.65, 5.744, 9.371]]}}, "run_times": ["melt and quench on the learned potential PET-MAD-S 1.6 (with VASP's single points, to correct its pressure), 6 runs (100 atoms): 7,684 to 10,825 s each on 4 vCPUs (AMD EPYC).", "r²SCAN+rVV10 relaxation in VASP, 6 runs (100 atoms): 591 to 1,983 s each on 16 vCPUs (AMD EPYC, Intel Xeon).", "r²SCAN response to a field in VASP, 4 runs (100 atoms): 1,349 to 2,918 s each on 16 vCPUs (AMD EPYC, Intel Xeon).", "r²SCAN+rVV10 force constants in VASP, 4 runs (100 atoms): 606 to 1,204 s each on 16 vCPUs (Intel Xeon).", "r²SCAN+rVV10 elastic constants in VASP, 5 runs (100 atoms): 1,030 to 1,900 s each on 16 vCPUs (AMD EPYC, Intel Xeon).", "HSE06 levels in VASP, 4 runs (100 atoms): 208 to 482 s each on 16 vCPUs (AMD EPYC, Intel Xeon).", "r²SCAN optical spectrum in VASP, 4 runs (100 atoms): 585 to 1,104 s each on 16 vCPUs (AMD EPYC, Intel Xeon).", "r²SCAN+rVV10 elastic constants in VASP, with no result: 998 s on 16 vCPUs (Intel Xeon)."]}